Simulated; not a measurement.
{"formula": "Ta3Nb3B4", "space_group": "Amm2", "property": "optical response and colour of a metal", "method": {"name": "r²SCAN", "program": "dft", "known_error": "In our tests on 21 metals, its reflectance near 633 nm missed the measured one by 4 percentage points in the median, but by 19 to 28 in copper, TiN and AuAl₂, and in an earlier test by 38 in VN."}, "notes": ["The spectrum is that of independent particles, without local fields or spin–orbit coupling. The free electrons' damping isn't calculated, but taken as 0.1 eV. The transitions between bands are smeared by 0.1 eV, and their lifetimes, which would smooth peaks and dips, are left out.", "A reflectance is a flat surface's at normal incidence, and the colour is that of its mirror reflection in daylight. They and ε are means over polarisations. The film is free-standing and has that mean ε, and the sunlight is AM1.5G. The sphere is far smaller than the wavelength, and a value for a range is a mean over photon energy.", "The lowest plasmon is taken as the first energy at which ε₁ rises through zero with an ε₂ under 2, or under 5 if that zero is sharp. The strongest peak of energy loss can lie far higher. Over 8 eV ε₁ often grazes zero, so the plasmon can be many eV wide, and another zero could have counted. Its energy hasn't been tested against measurement."], "structure": {"cell": {"a": 3.282, "b": 8.746, "c": 8.784}, "sites": [["Ta", "2a", 0, 0, 0], ["Ta", "4d", 0, 0.178, 0.3214], ["Nb", "2a", 0, 0, 0.6433], ["Nb", "4e", 0.5, 0.2492, 0.5717], ["B", "2b", 0.5, 0, 0.2142], ["B", "2b", 0.5, 0, 0.4265], ["B", "4e", 0.5, 0.1069, 0.8231]], "relaxed_in": "r²SCAN", "starting_structure": "a calculated one from the Alexandria database"}, "values": {"unscreened_plasma_energy_of_free_electrons_eV": 4.7, "least_unscreened_plasma_energy_over_polarisations_eV": 4.28, "polarisation_of_plasmon_and_onset": "along a", "lowest_plasmon_eV": 23.1, "interband_onset_eV": null, "reflectance_percent": {"450 nm": 52, "550 nm": 51, "633 nm": 54, "650 nm": 54}, "permittivity_at_633_nm": {"ε1": 2.8, "ε2": 24}, "interband_ε2": {"0.5 eV": 37, "0.75 eV": 34, "1 eV": 35, "1.25 eV": 35, "1.5 eV": 29, "2 eV": 23, "3 eV": 18, "5 eV": 13}, "colour_CIELAB": {"L*": 77, "a*": 2, "b*": 1, "C*": 2}, "sunlight_absorbed_by_an_opaque_piece_percent": 42, "daylight_through_a_10_nm_film_percent": 21, "width_of_hyperbolic_range_eV": 0.0, "absorption_of_a_small_sphere_in_water_um2_per_um3": {"400 to 700 nm": 12, "700 to 1350 nm": 4.6}, "mean_interband_ε2_from_800_to_2500_nm": 34}, "ground_state": {"method": "r²SCAN", "program": "dft", "energy_above_hull_meV_per_atom": 5, "magnetic_order": "none"}, "notes_on_the_results": {"notes": ["The free electrons' plasma energy is 4.70 eV (5.4 along a, 4.3 along b and 4.3 along c). The plasmon is given for light polarised along a, where the crystal conducts best. That polarisation's ε₁ first rises through zero at 1.56 eV, but with an ε₂ of 20 that is too damped to count as a plasmon. The lowest zero that is sharp, or has little loss, is the plasmon at 23.10 eV.", "For light polarised along a, the ε₂ of the transitions between bands is already over 1 at 0.3 eV, the lowest energy that is looked at, so no onset is given. A clear window, in which it stays under 1 just above the plasmon, is looked for only where the plasmon lies under 5 eV.", "At 633 nm, depending on the polarisation, it reflects 49% along a, 57% along b and 57% along c, a contrast of 9 points by the unrounded values.", "The absorption of a small sphere of it in water has no strong, clear peak between 0.5 and 5 eV, but rises to 39 μm² per μm³ by 5 eV. The sphere's plasmon needs ε₁ near −3.5 and a small ε₂.", "From 4.10 eV to 5.32 eV, ε₁ is negative for one polarisation and positive for another, and that is the widest of several such stretches. But to count as hyperbolic it has to be larger in size than ε₂ in both, and no such range is 0.05 eV wide. Within that stretch it comes nearest at 4.60 eV, where ε is 2.1 + 15i along a, −1.2 + 13i along b and −0.52 + 13i along c."]}, "run_times": {"this_property": ["r²SCAN single point with independent-particle optics (10 atoms, 450 k-points, 71 empty bands, k·p interpolation between the k-points): 64 min on 4 vCPUs (AMD EPYC)."]}}